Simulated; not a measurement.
{"formula": "Mg3Fe2O7", "space_group": "Cmc2_1", "property": "surface energy and band edges", "of": {"face": "(1 1 0)", "termination": "O, with Mg at 0.73 Å and O at 1.01 Å beneath it as cut"}, "method": {"name": "r²SCAN+U (U = 2.5 eV on Fe) on a slab, with HSE06 for the band edges that are marked so", "program": "dft", "known_error": "Magnets with a gap are untested, and on ten faces of other crystals ionisation energies were on average 0.8 eV too low in r²SCAN and 0.4 eV off in HSE06, and up to 1.7 and 1.1 too low. No slab in those tests had a U."}, "notes": ["The slab was started in the crystal's magnetic order, and no other was tried at the face.", "The band edges are the crystal's own, and leave out the face's states in the gap.", "The moments are sizes, for each element's outermost atoms, however deep those lie. Each is within a sphere whose radius is about 0.4 of its atom's shortest bond, so a change in that bond at the face changes the value by that alone.", "The cut isn't flat, but goes round some atoms.", "The cut breaks 16.5 Mg–O (2.01 to 2.21 Å) and 8.3 Fe–O (1.89 Å) bonds per nm², for the two new faces together.", "In the slab's middle, the orbitals that have a U started from the crystal's own filling. Near its faces they went on from a thinner slab's, which had started from that too. The free atoms were slightly shaken. The outer ions' other fillings weren't searched, and one may lie lower.", "The slab is bare and stoichiometric. A learned potential (PET-OMat) chose its cut and starting positions, from which r²SCAN+U relaxed it, with its middle held. A reconstruction may have been missed.", "The remaining notes are on the crystal's structure and ground state.", "In our tests on oxides, the gap in r²SCAN with a U missed measured ones by 0.5 eV on average, and was about as often too wide as too narrow.", "r²SCAN+U can choose the wrong magnetic order, or give one to a crystal that really has none."], "caution": "Some of these results are doubtful; see the notes after them.", "values": {"surface_energy_J_per_m2": 1.35, "ionisation_energy_eV": 6.06, "electron_affinity_eV": 5.53, "ionisation_energy_hse06_eV": 6.84, "electron_affinity_hse06_eV": 5.34, "gap_at_face_eV": 0.16, "empty_surface_states_below_conduction_bottom_eV": 0.37, "tensile_surface_stress_averaged_over_directions_N_per_m": 3.2, "outer_atoms_move_out_from_slab_middle_A": {"O": -0.39}, "moment_within_spheres_of_topmost_atoms_μB": {"Fe": 3.13}, "their_moment_within_spheres_in_the_crystal_μB": {"Fe": 3.31}}, "structure": {"cell": {"a": 17.212, "b": 5.037, "c": 5.397}, "sites": [["Mg", "4a", 0, 0.2392, 0], ["Mg", "8b", 0.1912, 0.2436, 0.1574], ["Fe", "8b", 0.1047, 0.248, 0.579], ["O", "4a", 0, 0.378, 0.6278], ["O", "8b", 0.0783, 0.0613, 0.2384], ["O", "8b", 0.1324, 0.4535, 0.8868], ["O", "8b", 0.2056, 0.129, 0.528]], "relaxed_in": "r²SCAN+U (U = 2.5 eV on Fe)", "starting_structure": "a calculated one from the Alexandria database", "slab": {"atoms": 144, "thickness_A": 29.0, "surface_cell": {"a": 5.4, "b": 8.97, "gamma": 90.0}}}, "ground_state": {"method": "r²SCAN+U", "program": "dft", "energy_above_hull_meV_per_atom": 103, "magnetic_order": "antiferromagnetic"}, "notes_on_the_results": {"notes": ["In HSE06 the crystal and the slab may have their open shells in different states, so its band edges are less sure."]}, "run_times": {"this_property": ["The learned potential PET-OMat, first guess at the structure, which DFT may not use (48 atoms): 10 s on 4 vCPUs (AMD EPYC).", "The learned potential PET-OMat, screening and relaxations of candidate slabs, 6 runs: from 18 s (at most 96 atoms) to 8.6 min (at most 200 atoms, 1 face) on 16 vCPUs, summing to 24 min.", "r²SCAN+U single point, 20 runs (spin-polarised): from 39 s (48 atoms, 96 k-points) to 37 min (240 atoms, 9 k-points, cell with vacuum) on 16 vCPUs, summing to 2.9 h.", "r²SCAN+U single point, 6 runs (spin-polarised, cell with vacuum): from 19 min (144 atoms, 66 k-points) to 55 min (240 atoms, 36 k-points) on 32 vCPUs (Intel Xeon), summing to 3.5 h.", "r²SCAN+U relaxation in a fixed cell, 11 runs (spin-polarised): from 4.1 min (48 atoms, 72 k-points, 5 steps) to 27 min (144 atoms, 9 k-points, cell with vacuum, 8 steps) on 16 vCPUs, summing to 1.9 h.", "r²SCAN+U relaxation in a fixed cell, 4 runs (spin-polarised): from 12 min (48 atoms, 540 k-points, 7 steps) to 51 min (240 atoms, 16 k-points, cell with vacuum, 8 steps) on 32 vCPUs (Intel Xeon), summing to 1.8 h.", "r²SCAN+U single point with band energies, 2 runs (spin-polarised, cell with vacuum): 47 min (144 atoms, 66 k-points, bands at 22 k-points) and 51 min (240 atoms, 36 k-points, bands at 14 k-points) on 32 vCPUs (Intel Xeon).", "r²SCAN+U single point with band energies, 4 runs (spin-polarised): from 18 s (48 atoms, 16 k-points, bands at 1 k-point) to 10 min (144 atoms, 24 k-points, bands at 29 k-points, cell with vacuum) on 16 vCPUs, summing to 18 min.", "HSE06 single point with band energies (48 atoms, 16 k-points, bands at 1 k-point, spin-polarised): 2.4 min on 32 vCPUs (Intel Xeon).", "HSE06 single point, with its SCF unconverged, 2 runs (96 atoms, spin-polarised, cell with vacuum): 38 min (8 k-points) and 43 min (6 k-points) on 32 vCPUs (Intel Xeon).", "HSE06 single point, unfinished (96 atoms, 8 k-points, spin-polarised, cell with vacuum): 19 h on 32 vCPUs (Intel Xeon).", "HSE06 single point, 2 runs (96 atoms, 6 k-points, spin-polarised, cell with vacuum): 3.0 to 3.5 h each on 32 vCPUs (Intel Xeon).", "Together these used 1160 vCPU-hours.", "These runs were for 6 cuts of its faces together."]}}